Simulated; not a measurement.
{"formula": "Ni4Pd4Cu5", "space_group": "I4/m", "property": "Bader charges", "method": {"name": "r²SCAN, with Bader's analysis of the density", "program": "our DFT code", "known_error": "In our tests on over 100 crystals, our DFT code's and VASP's mean charges of an element differed by 0.01 e in the median, and by about 0.3 e at most, in perchlorates, where our DFT code's match a calculation with all the electrons."}, "notes": ["A Bader charge is not an oxidation state: in a salt it's usually smaller, and in an alloy it also counts how the atoms share the space.", "Our own script averages the atoms' charges, and gives any maximum of the density on a bond between two like atoms of a non-metal or metalloid to those atoms.", "Electrons between the atoms, as in an electride, count as an atom's unless the density has a maximum there.", "The remaining notes are on the crystal's structure and ground state.", "r²SCAN can give a metal moments that are too large, or that the real one lacks, and can choose the wrong order."], "values": {"mean_charges_e": {"Ni": 0.13, "Pd": -0.33, "Cu": 0.16}, "mean_basin_volumes_Å3": {"Ni": 11.1, "Pd": 15.2, "Cu": 11.0}}, "structure": {"cell": {"a": 9.345, "c": 3.676}, "sites": [["Ni", "8h", 0.0761, 0.3949, 0], ["Pd", "8h", 0.1464, 0.7677, 0], ["Cu", "2a", 0, 0, 0], ["Cu", "8h", 0.3086, 0.5403, 0]], "relaxed_in": "r²SCAN", "starting_structure": "a calculated one from the Alexandria database"}, "ground_state": {"method": "r²SCAN", "program": "our DFT code", "energy_above_hull_meV_per_atom": 65, "magnetic_order": "ferromagnetic"}, "run_times": {"this_property": ["Our DFT code, r²SCAN single point with Bader charges (13 atoms, 648 k-points, spin-polarised): 48 s on 16 vCPUs (AMD EPYC)."]}}